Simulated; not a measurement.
{"formula": "TlAg2CeBr6", "space_group": "R3", "property": "electric field gradients and quadrupole couplings", "method": {"name": "r²SCAN+U (U = 1 eV on Ce)", "program": "dft", "known_error": "In our tests on 74 crystals, none a known magnet or with a U, 83 quadrupole couplings lay typically 10% from the measured ones, but small ones can be far off, and in four salts with nearly degenerate d orbitals Fe's Mössbauer splittings were mostly 1.6 to 3 times too large."}, "notes": ["The gradients are for atoms at rest. Vzz is the tensor's principal value of largest size. A coupling is the size of eQVzz/h, for the isotope's tabulated quadrupole moment Q (Stone, IAEA, INDC(NDS)-0833, 2021). A site's number counts its element's sites in the structure's order.", "Spin–orbit coupling is left out, which can move the gradients at and beside Tl and Ce. In our tests it moved some heavy elements' by next to nothing, and Bi's in Bi₂Se₃ by over half.", "We haven't compared a gradient at Tl with measurement, so the known error doesn't cover it.", "The gradients are those of the magnetic state, whose order, uneven filling of the orbitals or slight distortion can give a site a gradient or an asymmetry that the structure's symmetry forbids. Where it makes a site's atoms differ, the largest is given. An NQR line leaves out the hyperfine field of that order, which would split it.", "The remaining notes are on the crystal's structure and ground state.", "In our tests on UO₂, CeO₂ and CeF₃, the gap in r²SCAN+U was about 1 to 3 eV too narrow (against the measured gaps in Chen and Kaltsoyannis, J. Phys. Chem. C 126, 11426, 2022; Lukens et al., Chemical Science, 2023; and Itoh et al., Journal of Luminescence, 2009).", "r²SCAN+U can choose the wrong magnetic order, or give one to a crystal that really has none."], "caution": "Some of these results are doubtful; see the notes after them.", "values": {"sites": {"Tl": {"Vzz_1e21_V_per_m2": 4.74, "asymmetry": 0.0}, "Ag1": {"Vzz_1e21_V_per_m2": 0.28, "asymmetry": 0.0}, "Ag2": {"Vzz_1e21_V_per_m2": -0.32, "asymmetry": 0.0}, "Ce": {"Vzz_1e21_V_per_m2": null}, "Br1": {"Vzz_1e21_V_per_m2": -10.9, "asymmetry": 0.63, "Vzz_axis": "at 85° to its shortest bond (to Ag)", "isotope": "79Br", "quadrupole_coupling_size_MHz": 81.5, "highest_NQR_line_MHz": 43.3}, "Br2": {"Vzz_1e21_V_per_m2": -8.81, "asymmetry": 0.87, "Vzz_axis": "at 78° to its shortest bond (to Ag)", "isotope": "79Br", "quadrupole_coupling_size_MHz": 65.8, "highest_NQR_line_MHz": 36.8}}}, "structure": {"cell": {"a": 7.452, "c": 20.375}, "sites": [["Tl", "3a", 0, 0, 0], ["Ag", "3a", 0, 0, 0.1919], ["Ag", "3a", 0, 0, 0.7062], ["Ce", "3a", 0, 0, 0.5181], ["Br", "9b", 0.0032, 0.3481, 0.4484], ["Br", "9b", 0.0766, 0.7385, 0.2781]], "relaxed_in": "r²SCAN+U (U = 1 eV on Ce)", "starting_structure": "a calculated one from the Alexandria database"}, "ground_state": {"method": "r²SCAN+U", "program": "dft", "energy_above_hull_meV_per_atom": 43, "magnetic_order": "ferromagnetic", "kind_of_order_is_decided_in_this_method": false}, "notes_on_the_results": {"notes": ["In 10²¹ V/m², Vzz comes out as +0.79 (asymmetry 0.00) at Ce. That isn't given as a value, since the f shell may be partly filled, and this calculation can't be relied on for which of its orbitals are filled.", "By Löwdin's projections, Br1's p orbital along the axis of Vzz holds 1.88 electrons, and the two across it 1.79 each on average; Br2's p orbital along the axis of Vzz holds 1.86 electrons, and the two across it 1.79 each on average. These counts move charge from anions to cations, so they compare only between sites with like neighbours, and to about 0.03 electron. In our tests an imbalance of under 0.2 electron followed the gradient poorly.", "Where the asymmetry is near 1, Vzz's sign and axis say little.", "The remaining notes are on the crystal's structure and ground state.", "The magnetic order is undecided, since the lowest states are too close to rank with confidence. The spins lie 7.5 Å or more apart and hardly couple, so they would be paramagnetic at all but the lowest temperatures.", "The electrons with a U may settle in several states, and this is the lowest that a search found in this cell."]}, "run_times": {"this_property": ["r²SCAN+U single point with electric field gradients (10 atoms, 128 k-points, spin-polarised): 30 s on 16 vCPUs (Intel Xeon).", "r²SCAN+U single point (10 atoms, 128 k-points, spin-polarised): 44 s on 16 vCPUs (Intel Xeon).", "Together these used 20 vCPU-minutes."]}}